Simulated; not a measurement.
{"formula": "In2ThBr6", "space_group": "C2/c", "property": "effective masses", "method": {"name": "r²SCAN+rVV10 without spin–orbit coupling or phonons, as the bare bands' conductivity masses, averaged over each edge's carriers at 300 K", "program": "The DFT code and BoltzTraP2 26.3.1", "known_error": "We have no test on the bands of thorium, whose masses depend strongly on the functional."}, "notes": ["A carrier's mass is the harmonic mean over directions.", "The distance to the next band is the least at one k-point, among the states within 0.1 eV of the edge.", "In reality an actinide's 5f bands are much changed by spin–orbit coupling and by correlation, which are left out, so the figures for any edge that is made of them are only a rough guide.", "Coordinates of k are in the reciprocal axes of the conventional cell.", "The remaining notes are on the crystal's structure and ground state.", "The gap of a halide in r²SCAN+rVV10 is typically 25 to 35% too narrow, by our tests."], "caution": "Some of these results are doubtful; see the notes after them.", "values": {"electron_mass_mₑ": 2.1, "electron_masses_by_direction_mₑ": {"at 7° from c": 1.3, "along b": 2.2, "at 7° from the normal to the bc plane": 6.0}, "electron_density_of_states_mass_mₑ": 2.0, "effective_density_of_conduction_states_at_300_K_per_cm3": 6.9e+19, "conduction_bottom_at": "zone-boundary point k = (0, 1, 0)", "distance_to_the_next_conduction_band_eV": 0.13, "hole_mass_mₑ": 2.8, "hole_masses_by_direction_mₑ": {"at 13° from [101]": 2.0, "along b": 2.9, "at 15° from [10−1]": 4.3}, "hole_density_of_states_mass_mₑ": 6.6, "effective_density_of_valence_states_at_300_K_per_cm3": 4.2e+20, "valence_top_at": "near k = (0.53, 0, −0.22)", "distance_to_the_next_valence_band_eV": 0.01}, "structure": {"cell": {"a": 8.81, "b": 14.362, "c": 9.014, "beta": 92.97}, "sites": [["In", "8f", 0.0038, 0.1522, 0.0067], ["Th", "4e", 0, 0.441, 0.25], ["Br", "8f", 0.037, 0.3832, 0.9437], ["Br", "8f", 0.1931, 0.0077, 0.2753], ["Br", "8f", 0.2023, 0.2745, 0.2858]], "relaxed_in": "r²SCAN+rVV10", "starting_structure": "a calculated one from the Materials Project"}, "ground_state": {"method": "r²SCAN+rVV10", "program": "dft", "energy_above_hull_meV_per_atom": 0, "magnetic_order": "none"}, "notes_on_the_results": {"notes": ["HSE06 puts the valence top at Γ, so the holes' masses may differ from these.", "The remaining notes are on the crystal's structure and ground state.", "Learned potentials relaxed some other structures of this formula and put them higher, and DFT didn't calculate them, so one may still be lower."]}, "run_times": {"this_property": ["r²SCAN+rVV10 single point with band energies, 6 runs (18 atoms, 16 k-points): from 10 s (bands at 32 k-points) to 35 s (bands at 320 k-points) on 16 vCPUs (AMD EPYC), summing to 2.4 min.", "r²SCAN+rVV10 single point with band energies (18 atoms, 16 k-points, bands at 1 k-point): 12 s on 4 vCPUs (AMD EPYC).", "BoltzTraP2, band interpolation and Boltzmann transport (18 atoms, 13 bands, 514 irreducible k-points): 15 s on 4 vCPUs (Intel Xeon).", "Together these used 39 vCPU-minutes."]}}